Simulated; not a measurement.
{"formula": "CrTeSe4", "space_group": "P2/m", "property": "band gap", "method": {"name": "HSE06, without phonons or spin–orbit coupling", "program": "dft", "known_error": "In our tests HSE06 left no gap in two magnets that are measured to have one of about 1 eV or more."}, "notes": ["The calculation keeps the crystal's symmetry, so it could miss a gap that needs orbitals or charges to order, or atoms to pair.", "The remaining notes are on the crystal's structure and ground state.", "Without a U, r²SCAN+rVV10 can turn an insulating sulfide or selenide with moments into a metal, as r²SCAN did GaV₄S₈ in our tests, though most such metals had no gap in HSE06 either.", "r²SCAN+rVV10 can give a metal moments that are too large, or that the real one lacks, and can choose the wrong order."], "caution": "The crystal's structure or ground state is in some doubt; see the notes after the results.", "values": {"band_gap_eV": 0.0}, "structure": {"cell": {"a": 5.856, "b": 3.732, "c": 6.569, "beta": 91.85}, "sites": [["Cr", "1a", 0, 0, 0], ["Te", "1f", 0, 0.5, 0.5], ["Se", "2m", 0.2635, 0, 0.3108], ["Se", "2n", 0.2446, 0.5, 0.8597]], "relaxed_in": "r²SCAN+rVV10", "starting_structure": "a calculated one from the Alexandria database"}, "ground_state": {"method": "r²SCAN+rVV10", "program": "dft", "energy_above_hull_meV_per_atom": 13, "band_gap_eV": 0.0, "band_gap_with_spin_orbit_eV": 0.0, "magnetic_order": "ferromagnetic", "kind_of_order_is_decided_in_this_method": false}, "notes_on_the_results": {"notes": ["Neither spin has a gap at the Fermi level in HSE06.", "The remaining notes are on the crystal's structure and ground state.", "The magnetic order is undecided, since the lowest states are too close to rank with confidence."]}, "run_times": {"this_property": ["HSE06 single point with band energies, 2 runs (6 atoms, 96 k-points, bands at 7 k-points, spin-polarised): 3.6 to 4.4 min each on 16 vCPUs (AMD EPYC).", "PBEsol+U single point, 6 runs (6 atoms, 18 k-points, spin-polarised): 5 to 8 s each on 4 vCPUs (AMD EPYC), summing to 40 s.", "PBEsol+U search for the lowest filling of the orbitals (6 atoms, 18 k-points, spin-polarised, light settings): 5 s on 4 vCPUs (AMD EPYC).", "Together these used 2.2 vCPU-hours."]}}